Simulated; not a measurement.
{"formula": "Sc5Zn2Te", "space_group": "I4/mcm", "property": "a calculation that gave no result", "of": {"calculation": "magnetocrystalline anisotropy", "settings": {"functional": "r2SCAN", "self-consistent": false}}, "method": {"name": "magnetocrystalline anisotropy, for the crystal as relaxed in r²SCAN", "program": "dft"}, "caution": "The crystal's structure or ground state is in some doubt; see the notes after the results.", "structure": {"cell": {"a": 7.576, "c": 11.838}, "sites": [["Sc", "4c", 0, 0, 0], ["Sc", "16l", 0.1542, 0.6542, 0.1431], ["Zn", "8h", 0.3608, 0.8608, 0], ["Te", "4a", 0, 0, 0.25]], "relaxed_in": "r²SCAN", "starting_structure": "a calculated one from the Alexandria database"}, "ground_state": {"method": "r²SCAN", "program": "dft", "energy_above_hull_meV_per_atom": 23, "magnetic_order": "ferromagnetic"}, "notes_on_the_results": {"notes": ["The anisotropy is not settled, since the spins' response to spin–orbit coupling could not be solved.", "The remaining notes are on the crystal's structure and ground state.", "DFT often gives a metal weak moments that the real one lacks, so this one's may not be real."]}, "run_times": {"this_calculation": ["r²SCAN single point with force-theorem magnetic anisotropy, stopped by an error (16 atoms, 5×5×5 k-mesh, spin-polarised): 40 s on 16 vCPUs (AMD EPYC)."]}}